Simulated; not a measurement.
{"series": "Responses to fields and strains: Hf0.5Zr0.5O2 with n La on cation sites and n H on anion sites, in a cell of 32 formula units, stress-free", "what_changes": "the number n", "about": "These values are gathered from the members' own records, and the series may have further members that aren't given here. A pair of members is compared in the methods that have both. The methods disagree on it if two put it in opposite orders, each by more than any stated margin, and it's otherwise too close to tell if one is within that margin. Signs are counted likewise. A percentage is null where the mean size is within the margin. Agreement between methods doesn't show that they're right.", "quantities": [{"quantity": "the polar phase's mean static permittivity", "methods_and_checks": ["DFT, for one domain at 0 K, from structures that the learned potential PET-MAD proposed. Each functional has its own relaxations. Against measurements, the static permittivity of stress-free cells in r²SCAN+rVV10 had errors of −31 to +145% (8 values) in HfO2 and its alloys and −11 to +27% (6 values) in ZrO2 and its alloys."], "members": [{"member": "n = 0 (Hf16Zr16O64)", "r²SCAN+rVV10": 22.9, "r²SCAN": 23.6, "PBEsol": 24.2, "LDA": 22.7, "HSE06": 22.7}, {"member": "n = 1 (Zr16Hf15LaO63H)", "r²SCAN+rVV10": 23.1, "r²SCAN": 23.9, "PBEsol": 24.5, "LDA": 23.0, "HSE06": 23.0}, {"member": "n = 2 (Hf15Zr15La2O62H2)", "r²SCAN+rVV10": 23.2, "r²SCAN": 23.9, "PBEsol": 24.5, "LDA": 23.0, "HSE06": 23.0}], "agreement": {"margin": 0.2, "all methods": {"on_each_member's_sign": {"agree": 3, "disagree": 0}, "on_each_pair's_order": {"agree": 1, "disagree": 0, "too_close_to_tell": 2}}, "r²SCAN against r²SCAN+rVV10": {"on_each_member's_sign": {"agree": 3, "disagree": 0}, "on_each_pair's_order": {"agree": 1, "disagree": 0, "too_close_to_tell": 2}, "mean_difference": 0.733, "mean_absolute_difference_as_percent_of_the_mean_size": 3.2, "mean_absolute_difference_in_changes_between_members_as_percent_of_their_mean_size": 33.3}, "PBEsol against r²SCAN+rVV10": {"on_each_member's_sign": {"agree": 3, "disagree": 0}, "on_each_pair's_order": {"agree": 1, "disagree": 0, "too_close_to_tell": 2}, "mean_difference": 1.33, "mean_absolute_difference_as_percent_of_the_mean_size": 5.8, "mean_absolute_difference_in_changes_between_members_as_percent_of_their_mean_size": 33.3}, "LDA against r²SCAN+rVV10": {"on_each_member's_sign": {"agree": 3, "disagree": 0}, "on_each_pair's_order": {"agree": 1, "disagree": 0, "too_close_to_tell": 2}, "mean_difference": -0.167, "mean_absolute_difference_as_percent_of_the_mean_size": 0.7, "mean_absolute_difference_in_changes_between_members_as_percent_of_their_mean_size": 33.3}, "HSE06 against r²SCAN+rVV10": {"on_each_member's_sign": {"agree": 3, "disagree": 0}, "on_each_pair's_order": {"agree": 1, "disagree": 0, "too_close_to_tell": 2}, "mean_difference": -0.167, "mean_absolute_difference_as_percent_of_the_mean_size": 0.7, "mean_absolute_difference_in_changes_between_members_as_percent_of_their_mean_size": 33.3}}}, {"quantity": "the polar phase's e33, in C/m²", "methods_and_checks": ["DFT, for one domain at 0 K, from structures that the learned potential PET-MAD proposed. Each functional has its own relaxations. Signs are for an axis along the polarisation, as counted from the fluorite structure. This quantity wasn't checked against measurements in HfO2 or ZrO2."], "members": [{"member": "n = 0 (Hf16Zr16O64)", "r²SCAN+rVV10": -1.52, "r²SCAN": -1.37, "PBEsol": -1.44, "LDA": -1.61, "HSE06": -1.35}, {"member": "n = 1 (Zr16Hf15LaO63H)", "r²SCAN+rVV10": -1.55, "r²SCAN": -1.39, "PBEsol": -1.46, "LDA": -1.64, "HSE06": -1.35}, {"member": "n = 2 (Hf15Zr15La2O62H2)", "r²SCAN+rVV10": -1.57, "r²SCAN": -1.41, "PBEsol": -1.47, "LDA": -1.66, "HSE06": -1.36}], "agreement": {"margin": 0.015, "all methods": {"on_each_member's_sign": {"agree": 3, "disagree": 0}, "on_each_pair's_order": {"agree": 0, "disagree": 0, "too_close_to_tell": 3}}, "r²SCAN against r²SCAN+rVV10": {"on_each_member's_sign": {"agree": 3, "disagree": 0}, "on_each_pair's_order": {"agree": 3, "disagree": 0}, "mean_difference": 0.157, "mean_absolute_difference_as_percent_of_the_mean_size": 10.1, "mean_absolute_difference_in_changes_between_members_as_percent_of_their_mean_size": 20.0}, "PBEsol against r²SCAN+rVV10": {"on_each_member's_sign": {"agree": 3, "disagree": 0}, "on_each_pair's_order": {"agree": 2, "disagree": 0, "too_close_to_tell": 1}, "mean_difference": 0.09, "mean_absolute_difference_as_percent_of_the_mean_size": 5.8, "mean_absolute_difference_in_changes_between_members_as_percent_of_their_mean_size": 40.0}, "LDA against r²SCAN+rVV10": {"on_each_member's_sign": {"agree": 3, "disagree": 0}, "on_each_pair's_order": {"agree": 3, "disagree": 0}, "mean_difference": -0.09, "mean_absolute_difference_as_percent_of_the_mean_size": 5.8, "mean_absolute_difference_in_changes_between_members_as_percent_of_their_mean_size": 0.0}, "HSE06 against r²SCAN+rVV10": {"on_each_member's_sign": {"agree": 3, "disagree": 0}, "on_each_pair's_order": {"agree": 0, "disagree": 0, "too_close_to_tell": 3}, "mean_difference": 0.193, "mean_absolute_difference_as_percent_of_the_mean_size": 12.5, "mean_absolute_difference_in_changes_between_members_as_percent_of_their_mean_size": 80.0}}}, {"quantity": "the polar phase's d33 with its plane clamped, in pm/V", "methods_and_checks": ["DFT, for one domain at 0 K, from structures that the learned potential PET-MAD proposed. Each functional has its own relaxations. Signs are for an axis along the polarisation, as counted from the fluorite structure. This quantity wasn't checked against measurements in HfO2 or ZrO2."], "members": [{"member": "n = 0 (Hf16Zr16O64)", "r²SCAN+rVV10": -3.88, "r²SCAN": -3.48, "PBEsol": -3.82, "LDA": -4.16, "HSE06": -3.32}, {"member": "n = 1 (Zr16Hf15LaO63H)", "r²SCAN+rVV10": -4.13, "r²SCAN": -3.69, "PBEsol": -4.02, "LDA": -4.39, "HSE06": -3.47}, {"member": "n = 2 (Hf15Zr15La2O62H2)", "r²SCAN+rVV10": -4.41, "r²SCAN": -3.92, "PBEsol": -4.26, "LDA": -4.68, "HSE06": -3.65}], "agreement": {"margin": 0.05, "all methods": {"on_each_member's_sign": {"agree": 3, "disagree": 0}, "on_each_pair's_order": {"agree": 3, "disagree": 0}}, "r²SCAN against r²SCAN+rVV10": {"on_each_member's_sign": {"agree": 3, "disagree": 0}, "on_each_pair's_order": {"agree": 3, "disagree": 0}, "mean_difference": 0.443, "mean_absolute_difference_as_percent_of_the_mean_size": 10.7, "mean_absolute_difference_in_changes_between_members_as_percent_of_their_mean_size": 17.0}, "PBEsol against r²SCAN+rVV10": {"on_each_member's_sign": {"agree": 3, "disagree": 0}, "on_each_pair's_order": {"agree": 3, "disagree": 0}, "mean_difference": 0.107, "mean_absolute_difference_as_percent_of_the_mean_size": 2.6, "mean_absolute_difference_in_changes_between_members_as_percent_of_their_mean_size": 17.0}, "LDA against r²SCAN+rVV10": {"on_each_member's_sign": {"agree": 3, "disagree": 0}, "on_each_pair's_order": {"agree": 3, "disagree": 0}, "mean_difference": -0.27, "mean_absolute_difference_as_percent_of_the_mean_size": 6.5, "mean_absolute_difference_in_changes_between_members_as_percent_of_their_mean_size": 3.8}, "HSE06 against r²SCAN+rVV10": {"on_each_member's_sign": {"agree": 3, "disagree": 0}, "on_each_pair's_order": {"agree": 3, "disagree": 0}, "mean_difference": 0.66, "mean_absolute_difference_as_percent_of_the_mean_size": 15.9, "mean_absolute_difference_in_changes_between_members_as_percent_of_their_mean_size": 37.7}}}, {"quantity": "the tetragonal phase's mean static permittivity", "methods_and_checks": ["DFT, for one domain at 0 K, from structures that the learned potential PET-MAD proposed. Each functional has its own relaxations. Against measurements, the static permittivity of stress-free cells in r²SCAN+rVV10 had errors of −31 to +145% (8 values) in HfO2 and its alloys and −11 to +27% (6 values) in ZrO2 and its alloys."], "members": [{"member": "n = 0 (Hf16Zr16O64)", "r²SCAN+rVV10": 60.2, "r²SCAN": 77.3, "PBEsol": 63.4, "LDA": 46.2, "HSE06": 62.9}, {"member": "n = 1 (Zr16Hf15LaO63H)", "r²SCAN+rVV10": 57.2, "r²SCAN": 72.7, "PBEsol": 62.6, "LDA": 54.5, "HSE06": 62.5}, {"member": "n = 2 (Hf15Zr15La2O62H2)", "note": "In r²SCAN and HSE06 the tetragonal cell has distorted with the cell's own period, and only 60% of the Hf and Zr that could have eight bonds keep them. That can halve its permittivity. The other methods are in a less distorted form. The tetragonal phase's ions don't respond linearly to fields of ±1 MV/cm in r²SCAN+rVV10, so its linear values may hold only for much smaller ones.", "r²SCAN+rVV10": 69.9, "r²SCAN": 54.0, "PBEsol": 63.9, "LDA": 43.7, "HSE06": 51.3}], "agreement": {"margin": 0.5, "all methods": {"on_each_member's_sign": {"agree": 3, "disagree": 0}, "on_each_pair's_order": {"agree": 0, "disagree": 3}}, "r²SCAN against r²SCAN+rVV10": {"on_each_member's_sign": {"agree": 3, "disagree": 0}, "on_each_pair's_order": {"agree": 1, "disagree": 2}, "mean_difference": 5.57, "mean_absolute_difference_as_percent_of_the_mean_size": 25.9, "mean_absolute_difference_in_changes_between_members_as_percent_of_their_mean_size": 259.8}, "PBEsol against r²SCAN+rVV10": {"on_each_member's_sign": {"agree": 3, "disagree": 0}, "on_each_pair's_order": {"agree": 2, "disagree": 0, "too_close_to_tell": 1}, "mean_difference": 0.867, "mean_absolute_difference_as_percent_of_the_mean_size": 7.8, "mean_absolute_difference_in_changes_between_members_as_percent_of_their_mean_size": 89.8}, "LDA against r²SCAN+rVV10": {"on_each_member's_sign": {"agree": 3, "disagree": 0}, "on_each_pair's_order": {"agree": 0, "disagree": 3}, "mean_difference": -14.3, "mean_absolute_difference_as_percent_of_the_mean_size": 22.9, "mean_absolute_difference_in_changes_between_members_as_percent_of_their_mean_size": 185.0}, "HSE06 against r²SCAN+rVV10": {"on_each_member's_sign": {"agree": 3, "disagree": 0}, "on_each_pair's_order": {"agree": 0, "disagree": 2, "too_close_to_tell": 1}, "mean_difference": -3.53, "mean_absolute_difference_as_percent_of_the_mean_size": 14.2, "mean_absolute_difference_in_changes_between_members_as_percent_of_their_mean_size": 188.2}}}, {"quantity": "the monoclinic phase's mean static permittivity", "methods_and_checks": ["DFT, for one domain at 0 K, from structures that the learned potential PET-MAD proposed. Each functional has its own relaxations. Against measurements, the static permittivity of stress-free cells in r²SCAN+rVV10 had errors of −31 to +145% (8 values) in HfO2 and its alloys and −11 to +27% (6 values) in ZrO2 and its alloys."], "members": [{"member": "n = 0 (Hf16Zr16O64)", "r²SCAN+rVV10": 18.5, "r²SCAN": 18.8, "PBEsol": 19.4, "LDA": 18.5, "HSE06": 18.1}, {"member": "n = 1 (Zr16Hf15LaO63H)", "r²SCAN+rVV10": 18.9, "r²SCAN": 19.3, "PBEsol": 19.8, "LDA": 18.8, "HSE06": 18.5}, {"member": "n = 2 (Hf15Zr15La2O62H2)", "r²SCAN+rVV10": 19.2, "r²SCAN": 19.6, "PBEsol": 20.0, "LDA": 19.0, "HSE06": 18.8}], "agreement": {"margin": 0.2, "all methods": {"on_each_member's_sign": {"agree": 3, "disagree": 0}, "on_each_pair's_order": {"agree": 2, "disagree": 0, "too_close_to_tell": 1}}, "r²SCAN against r²SCAN+rVV10": {"on_each_member's_sign": {"agree": 3, "disagree": 0}, "on_each_pair's_order": {"agree": 3, "disagree": 0}, "mean_difference": 0.367, "mean_absolute_difference_as_percent_of_the_mean_size": 1.9, "mean_absolute_difference_in_changes_between_members_as_percent_of_their_mean_size": 14.3}, "PBEsol against r²SCAN+rVV10": {"on_each_member's_sign": {"agree": 3, "disagree": 0}, "on_each_pair's_order": {"agree": 2, "disagree": 0, "too_close_to_tell": 1}, "mean_difference": 0.867, "mean_absolute_difference_as_percent_of_the_mean_size": 4.6, "mean_absolute_difference_in_changes_between_members_as_percent_of_their_mean_size": 14.3}, "LDA against r²SCAN+rVV10": {"on_each_member's_sign": {"agree": 3, "disagree": 0}, "on_each_pair's_order": {"agree": 2, "disagree": 0, "too_close_to_tell": 1}, "mean_difference": -0.1, "mean_absolute_difference_as_percent_of_the_mean_size": 0.5, "mean_absolute_difference_in_changes_between_members_as_percent_of_their_mean_size": 28.6}, "HSE06 against r²SCAN+rVV10": {"on_each_member's_sign": {"agree": 3, "disagree": 0}, "on_each_pair's_order": {"agree": 3, "disagree": 0}, "mean_difference": -0.4, "mean_absolute_difference_as_percent_of_the_mean_size": 2.1, "mean_absolute_difference_in_changes_between_members_as_percent_of_their_mean_size": 0.0}}}]}